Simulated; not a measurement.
{"formula": "ScTi2", "space_group": "Cmcm", "property": "orbital make-up of the electronic states", "method": {"name": "r²SCAN, with Löwdin's projections of the states", "program": "our DFT code", "known_error": "In our tests on 61 crystals, our DFT code and VASP agreed within 0.05 eV on a centre and 1 point on a share nine times in ten, but another choice of orbitals often changes a share by 10 to 60% of itself, and typically moves a centre by 0.1 eV, or by 0.3 for an early metal's d and 0.7 for a metal's p."}, "notes": ["Our DFT code projects the states on free atoms' orbitals, made orthogonal by Löwdin's method, and our own script averages over energy, so counts and shares are approximate.", "A shell's centre is the mean energy of the middle 80% of its filled states, over all its element's atoms, and its marks are the means around their 10% and 90% points. Its count includes its share of the bonds, so a formally empty shell has one too.", "Energies are from the Fermi level, and states are counted down to −17 eV. A shell may have gaps between its marks, so its centre is a mean and needn't be a level. Weight in a distant band can pull a mark far out, and the centre too.", "Densities of states are of both spins, and are converged to about 5%, except beside narrow peaks and in dips. Those at the Fermi level are averaged over about 0.1 eV, so beside a steep edge they take in its tail.", "The rest of the states lies in shells that aren't named, such as most elements' outer s, or in no orbital, as between the atoms. Most metals' empty p shells aren't projected on, so their neighbours' counts and shares take in part of that weight.", "The d shell of Sc is wide enough to take in part of the neighbours' states, so its weight in the filled states and at the Fermi level can be too high.", "The remaining notes are on the crystal's structure and ground state.", "r²SCAN can give a metal moments that are too large, or that the real one lacks, and can choose the wrong order."], "caution": "The crystal's structure or ground state is in some doubt; see the notes after the results.", "values": {"filled_shells": {"Sc 3d": {"electrons_per_atom": 1.9, "centre_eV": -1.2, "lower_mark_eV": -2.4, "upper_mark_eV": -0.4}, "Ti 3d": {"electrons_per_atom": 2.9, "centre_eV": -1.17, "lower_mark_eV": -2.3, "upper_mark_eV": -0.4}}, "states_at_the_fermi_level_per_eV_per_atom": 0.38, "mean_states_per_eV_per_atom_in_ranges_from_the_fermi_level": {"−1.5 to 0 eV": 1.34, "−0.3 to 0 eV": 0.59, "0 to 0.3 eV": 1.01, "0 to 1.5 eV": 1.65}, "shares_at_the_fermi_level_percent": {"Ti 3d": 51, "Sc 3d": 34, "the rest": 15}, "states_at_the_fermi_level_per_eV_per_atom_of_its_element": {"Sc 3d": 0.39, "Ti 3d": 0.29}}, "structure": {"cell": {"a": 3.053, "b": 15.958, "c": 4.869}, "sites": [["Sc", "4c", 0, 0.0589, 0.25], ["Ti", "4c", 0, 0.3776, 0.25], ["Ti", "4c", 0, 0.7276, 0.25]], "relaxed_in": "r²SCAN", "starting_structure": "a calculated one from the Open Quantum Materials Database"}, "ground_state": {"method": "r²SCAN", "program": "our DFT code", "energy_above_hull_meV_per_atom": 60, "magnetic_order": "antiferromagnetic"}, "notes_on_the_results": {"notes": ["Within 1.5 eV of the Fermi level the density of states, per eV and atom and averaged over about 0.1 eV, is highest (2.68) at +1.05 eV. Within 1.5 eV of the Fermi level it is lowest (0.33) at −0.05 eV.", "The remaining notes are on the crystal's structure and ground state.", "In its magnetic order, a distortion strains the crystal by up to 0.3% and shifts atoms by up to 0.04 Å, which is averaged out in the structure that is given."]}, "run_times": {"this_property": ["Our DFT code, r²SCAN single point with density of states (12 atoms, 210 k-points, 1,386-point k-mesh for the density of states, spin-polarised): 2.2 min on 16 vCPUs (AMD EPYC)."]}}